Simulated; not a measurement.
{"formula": "CeCu2Si2", "space_group": "I4/mmm", "property": "relaxed structure and ground state", "method": {"name": "AM05", "program": "VASP 6.6.1", "in_general": "The crystal is relaxed with density functional theory in VASP, a plane-wave PAW code, using AM05, a GGA functional, with spin. DFT starts from a learned potential's guess (PET-MAD or PET-OMat) where that lies near the starting structure, and from the starting structure too where the guess goes far. A few collinear magnetic orders are tried wherever a moment survives, and the relaxation keeps the starting symmetry unless such an order lowers it. All this is at 0 K, for perfectly ordered crystals, without zero-point energy, spin–orbit coupling, a Hubbard U or long-range dispersion forces. VASP gives the energies, forces and stresses, and our own optimiser moves the atoms and the cell, with the stress corrected for the finite cutoff."}, "notes": ["Ce's 4f electrons are in the valence. Functionals often place such levels poorly, and we haven't tested AM05 on them."], "values": {"volume_Å3_per_atom": 15.74, "density_g_per_cm3": 6.82, "formation_energy_eV_per_atom": -0.618, "band_gap_eV": 0.0, "magnetic_order": "none"}, "structure": {"cell": {"a": 4.027, "c": 9.706}, "sites": [["Ce", "2a", 0, 0, 0], ["Cu", "4d", 0, 0.5, 0.25], ["Si", "4e", 0, 0, 0.3789]], "relaxed_in": "AM05", "starting_structure": "a measured one from the Crystallography Open Database", "before_relaxation": {"space_group": "I4/mmm", "cell": {"a": 4.092, "c": 9.91}, "sites": [["Ce", "2a", 0, 0, 0], ["Cu", "4d", 0, 0.5, 0.25], ["Si", "4e", 0, 0, 0.3794]]}}, "measured": ["Measured at 198 K: a = 4.092 Å and c = 9.910 Å (Cao et al., Crystal Growth & Design, 2011; COD 4500157). The relaxed volume is 5.2% smaller. In the measured cell, the relaxed fractional coordinates put every atom within 0.01 Å of its measured place."], "notes_on_the_results": {"notes": ["Relaxed CeCu₂Si₂: space group I4/mmm, 5 atoms in the primitive cell, 15.74 Å³ per atom, 6.82 g/cm³", "Neighbours: Ce has 8 Si at 3.08 Å and 8 Cu at 3.15 Å [2 more Si at 3.68 Å]. Cu has 4 Si at 2.37 Å, 4 Cu at 2.85 Å and 4 Ce at 3.15 Å. Si has 1 Si at 2.35 Å, 4 Cu at 2.37 Å and 4 Ce at 3.08 Å [1 more Ce at 3.68 Å].", "Formation energy: −0.618 eV per atom, from fcc Ce (space group Fm-3m), fcc Cu (space group Fm-3m) and Si (space group Fd-3m).", "Magnetism: no moments. No lower state came from starting with parallel spins.", "Band gap (AM05): none, so it is a metal. The density of states at the Fermi level, averaged over about 0.1 eV, is 0.75 per eV per atom."]}, "run_times": {"this_calculation": ["VASP, AM05 single point, 4 runs (5 atoms): from 16 s (288 k-points, light settings) to 43 s (576 k-points) on 16 vCPUs, summing to 2.1 min.", "The learned potential PET-OMat, finite-difference Hessian to precondition DFT's relaxation (5 atoms): 11 s on 4 vCPUs (Intel Xeon).", "VASP, AM05 relaxation (5 atoms, 243 k-points, 4 steps): 43 s on 16 vCPUs (Intel Xeon).", "VASP, AM05 single point with band energies (5 atoms, 576 k-points, bands at 153 k-points): 53 s on 16 vCPUs (AMD EPYC).", "Together these used 60 vCPU-minutes."]}}